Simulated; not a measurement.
{"formula": "V2CoB2", "space_group": "P4/mbm", "property": "electric field gradients and quadrupole couplings", "method": {"name": "r²SCAN", "program": "dft", "known_error": "In our tests on 74 crystals, none a known magnet or with a U, 83 quadrupole couplings lay typically 10% from the measured ones, but small ones can be far off, and in four salts with nearly degenerate d orbitals Fe's Mössbauer splittings were mostly 1.6 to 3 times too large."}, "notes": ["The gradients are for atoms at rest. Vzz is the tensor's principal value of largest size. A coupling is the size of eQVzz/h, for the isotope's tabulated quadrupole moment Q (Stone, IAEA, INDC(NDS)-0833, 2021).", "The gradients are those of the magnetic state, whose order, uneven filling of the orbitals or slight distortion can give a site a gradient or an asymmetry that the structure's symmetry forbids. Where it makes a site's atoms differ, the largest is given. An NQR line leaves out the hyperfine field of that order, which would split it.", "The remaining notes are on the crystal's structure and ground state.", "r²SCAN puts the magnetic metals Cr, Fe and Co too low in energy beside many of their compounds, so one that has been made can seem unstable, most of all where that element is among its competing phases.", "r²SCAN can give a metal moments that are too large, or that the real one lacks, and can choose the wrong order."], "caution": "Some of these results are doubtful; see the notes after them.", "structure": {"cell": {"a": 5.524, "c": 3.048}, "sites": [["V", "4g", 0.1779, 0.6779, 0], ["Co", "2b", 0, 0, 0.5], ["B", "4h", 0.3872, 0.8872, 0.5]], "relaxed_in": "r²SCAN", "starting_structure": "a calculated one from the Alexandria database"}, "values": {"sites": {"V": {"Vzz_1e21_V_per_m2": 1.67, "asymmetry": 0.95, "isotope": "51V", "quadrupole_coupling_size_MHz": 2.1, "highest_NQR_line_MHz": 0.407}, "Co": {"Vzz_1e21_V_per_m2": 1.96, "asymmetry": 0.0, "isotope": "59Co", "quadrupole_coupling_size_MHz": 19.9, "highest_NQR_line_MHz": 4.26}, "B": {"Vzz_1e21_V_per_m2": -0.14, "asymmetry": 0.96, "Vzz_axis": "along c", "isotope": "11B", "quadrupole_coupling_size_MHz": 0.135, "highest_NQR_line_MHz": 0.077}}}, "ground_state": {"method": "r²SCAN", "program": "dft", "energy_above_hull_meV_per_atom": 42, "magnetic_order": "ferromagnetic"}, "notes_on_the_results": {"notes": ["By Löwdin's projections, B's p orbital along the axis of Vzz holds 0.95 electrons, and the two across it 0.94 each on average. These counts move charge from anions to cations, so they compare only between sites with like neighbours, and to about 0.03 electron. In our tests an imbalance of under 0.2 electron followed the gradient poorly.", "At V and Co, a coarser mesh of k-points may change the gradient by up to a quarter, or by 0.04 × 10²¹ V/m² where it is small.", "Where the asymmetry is near 1, Vzz's sign and axis say little."]}, "run_times": {"this_property": ["r²SCAN single point with electric field gradients, 2 runs (10 atoms, spin-polarised): 38 s (1,920 k-points) and 82 s (4,320 k-points) on 16 vCPUs (AMD EPYC).", "r²SCAN single point (10 atoms, 980 k-points, spin-polarised): 66 s on 4 vCPUs (AMD EPYC).", "Together these used 36 vCPU-minutes."]}}